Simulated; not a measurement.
{"compound": "Co4(acac)8", "formula": "C40H56Co4O16", "g_per_mol": 1028.6, "ligands_with_charges_guessed_from_their_bond_lengths": {"acac": "CC(=O)C=C(C)[O-], bound 2 by 2 O, 4 by 2 O to 2 metal atoms, 2 by 2 O to 3 metal atoms"}, "crystal": "The start is a measured structure (at 173 K, Volodimir D. Vreshch et al., 2010, doi:10.1021/ic100963r; COD 4316510). As it's used here, it's in P-1 and is made of molecules, with 1 C40H56Co4O16 in a primitive cell.", "method": "Plane-wave PAW DFT in VASP 6.6.1, at 520 eV, without spin–orbit coupling. rev-vdW-DF2 relaxed the crystal, with its cell and in its starting symmetry unless a mode at Γ proved clearly unstable, and the free molecule. r²SCAN-D4, r²SCAN+rVV10 and, in all but the dearest crystals, PBE0-D4 are single points on those structures. The compound is taken to stay this crystal and to evaporate whole: melting, other crystal forms, the loss of a ligand and decomposition weren't calculated, so a value doesn't show that it can be sublimed. Each molecule is in a cube that keeps it over 9 Å from its images, with a dipole correction. The crystal's k-mesh is 2×2×2 for its energies, in a primitive cell of 8.5×9.6×13.7 Å, and repeats over at least 10.5 Å for its relaxation. This crystal has no PBE0-D4, as it would probably have taken over 10 hours on the one machine of 32 CPUs that a run has. No other size of molecule was tried in the vapour.", "known_errors": ["In a check against measurements, rev-vdW-DF2 met our marks for enthalpies and temperatures, but missed our mark for changes between like compounds. They're mostly halides, carbonyls, cyclopentadienyls and β-diketonates, with no amide or alkoxide. Some vibrations, single points and gases' shapes were redone after its first scores.", "On 69 measured crystals the enthalpy's mean error was 13% in rev-vdW-DF2, 13% in r²SCAN-D4, 19% in r²SCAN+rVV10 and 11% in PBE0-D4, with biases of +8%, +3%, +17% and +3%. Part of that is the measurements', as two of one compound differ by 13% on average, in the 39 that have several. In rev-vdW-DF2 the change between 92 like pairs was off by 14 kJ/mol (81% of its mean size), with the right sign in 40 of the 53 changes of 10 kJ/mol or more.", "On 29, the kelvins at which a measured pressure is reached were off by 8%, 12%, 8% and 12%, in that order of methods, and the pressures by a mean 1.0, 1.6, 1.0 and 1.7 powers of ten. For the 16 metal-organics, hypothetical packings included, log10 of the calculated pressure over the measured one averaged +1.2, +1.9, +0.1 and +2.4, and 9 M(acac)3's entropies of sublimation were 12 to 20% too high, which r²SCAN+rVV10's high enthalpies offset.", "Hypothetical packings were off by 24% in 25 enthalpies and 15% in 6 temperatures, in rev-vdW-DF2. The worst temperature, ZrBr4's, was off by -44%.", "A second DFT program, our DFT code, repeated 44 early crystals' static energies on the same structures. It differed by a mean 1.5% in r²SCAN+rVV10, but was always lower in rev-vdW-DF2: by 4 to 7% for compounds with carbon, and by up to 18% for halides.", "In small crystals, 680 eV (six tested) or finer grids (five) moved the static energies by 0.6% at most. Another 3 Å on the least vacuum and the mesh's least repeat (eleven) moved them by up to 0.3%, or 2% in SbI3. A larger cell for the vibrations moved six crystals' entropies by up to 1.6%, and their lowest optical modes by up to 7%, but in 39 whose first cell had forces of over 0.04 eV/Å it moved the entropy by up to 6%, and in 17 of those a low mode by 10 to 58%. ", "For a random 30 early molecules of over 35 atoms, a longer search of the gas's shapes, from another seed, gained at most 0.6 kJ/mol (0.3% of the static energy). "], "spin": {"net_unpaired_electrons": "0 (opposed spins)", "about": "The lowest that a first search found in r²SCAN, for the molecule in its starting shape. It's held in both phases, with the crystal's molecules parallel. The others may differ in a metal's own spin, and so needn't be a ladder of couplings. But in rev-vdW-DF2 a metal lost part of its moment in that state, so both phases' energies, and the free molecule's structure, are of the state with 12 unpaired electrons instead. The crystal wasn't relaxed again. A second search started with some metals' moments reversed or lowered, and the others are the lowest from both. It found a state with 0 net unpaired electrons 0.6 kJ/mol under the first search's lowest (0.2% of the first static energy), but nothing else was calculated in that state. The monomer's spin was chosen separately.", "others_in_kJ_per_mol_above_it": {"0 (opposed spins), in another arrangement": -1, "6 (partly opposed)": 0, "12": 1, "2 (partly opposed)": 49, "4 (partly opposed)": 49, "8 (partly opposed)": 50, "10": 50, "14": 220, "16": 473, "0": 595, "18": 741, "20": 1016}}, "sublimation": [{"change": "Co4(acac)8, crystal → Co4(acac)8, gas", "static_energy_kJ_per_mol": {"rev-vdW-DF2": 254.3, "r²SCAN-D4": 244.8, "r²SCAN+rVV10": 283.6, "range": "38.8 kJ/mol, 15% of their mean size"}, "enthalpy_at_298_K_kJ_per_mol_guessed_as_2RT_less": {"rev-vdW-DF2": 249.3, "r²SCAN-D4": 239.9, "r²SCAN+rVV10": 278.6, "range": "38.7 kJ/mol, 15% of their mean size"}}, {"change": "1/4 Co4(acac)8, crystal → CoC10H14O4 (the monomer), gas", "static_energy_kJ_per_mol": {"rev-vdW-DF2": 108.6, "r²SCAN-D4": 112.1, "r²SCAN+rVV10": 127.0, "range": "18.4 kJ/mol, 16% of their mean size"}, "enthalpy_at_298_K_kJ_per_mol_guessed_as_2RT_less": {"rev-vdW-DF2": 103.7, "r²SCAN-D4": 107.1, "r²SCAN+rVV10": 122.0, "range": "18.3 kJ/mol, 16% of their mean size"}}], "parts_of_the_first_static_energy_kJ_per_mol": {"the_D4_term_of_r²SCAN-D4": 157.6}, "in_rev-vdW-DF2": {"mean_bonds_Å": {"measured": {"Co–O": 2.094}, "relaxed_crystal": {"Co–O": 2.081}, "gas": {"Co–O": 2.075}}, "crystal": {"density_g_per_cm3": 1.553, "short_contacts_between_molecules_Å": {"O···H": 2.29, "C···H": 2.73, "H···H": 2.25}, "space_group": "P-1", "hall_symbol": "-P 1", "cell_Å_and_degrees": [8.452, 9.556, 13.709, 92.112, 90.843, 96.22], "fractional_sites": "Co 0.6256 0.2749 0.7611; Co 0.4632 0.1089 0.5908; O 0.5312 0.4448 0.8088; O 0.8428 0.3789 0.7635; O 0.6560 0.2133 0.8969; O 0.2471 0.1352 0.5428; O 0.6957 0.0947 0.7028; O 0.4011 0.1502 0.7299; O 0.5780 0.3035 0.6065; O 0.5544 0.1016 0.4495; C 0.7764 0.5692 0.8673; C 0.7915 0.0137 0.8531; C 0.1333 0.1926 0.6965; C 0.6478 0.3455 0.4421; C 0.6091 0.5466 0.8593; C 0.8831 0.4898 0.8177; C 0.7406 0.1154 0.9193; C 0.1307 0.1718 0.5941; C 0.7633 0.0038 0.7515; C 0.2642 0.1856 0.7588; C 0.6412 0.3857 0.5414; C 0.6123 0.2090 0.4008; C 0.5124 0.6484 0.9118; C 0.0591 0.5392 0.8259; C 0.7859 0.1114 0.0261; C 0.9794 0.1923 0.5395; C 0.8199 0.8820 0.6943; C 0.2516 0.2238 0.8655; C 0.7165 0.5285 0.5767; C 0.6493 0.1815 0.2956; H 0.8273 0.6617 0.9110; H 0.8567 0.9323 0.8838; H 0.0248 0.2232 0.7294; H 0.6966 0.4266 0.3933; H 0.3882 0.6317 0.8859; H 0.5610 0.7587 0.9018; H 0.5130 0.6328 0.9911; H 0.1047 0.5226 0.9001; H 0.0807 0.6527 0.8132; H 0.1253 0.4804 0.7729; H 0.8448 0.2158 0.0500; H 0.8654 0.0308 0.0408; H 0.6781 0.0917 0.0702; H 0.9030 0.2535 0.5844; H 0.9108 0.0892 0.5212; H 0.0071 0.2445 0.4706; H 0.7539 0.8629 0.6246; H 0.8122 0.7858 0.7367; H 0.9464 0.9101 0.6766; H 0.3287 0.1638 0.9092; H 0.1273 0.2069 0.8892; H 0.2956 0.3361 0.8775; H 0.6560 0.5645 0.6419; H 0.7143 0.6061 0.5196; H 0.8419 0.5202 0.5977; H 0.7551 0.1230 0.2905; H 0.6734 0.2806 0.2578; H 0.5506 0.1144 0.2585"}, "gas": {"Co4(acac)8": {"search": "The learned potential OrbMol-v2 relaxed 24 shaken starts, with any groups turned, and no other isomer tried. DFT relaxed the shape that it has in the crystal's start, and the potential's lowest. The second ended lower, by 1.7 kJ/mol.", "ligand_atoms_at_bonding_distance": "Co has 6 O (×3); Co has 5 O", "dipole_D_in_r²SCAN": 1.6, "structure_Å": "Co 2.222 2.411 2.622; Co -1.934 -2.738 -2.084; Co 0.861 0.825 0.788; Co -1.260 0.124 -1.338; O 3.560 1.728 3.893; O 1.370 3.491 4.042; O -2.576 -2.840 -3.962; O -0.706 -4.282 -2.378; O 3.376 3.923 2.013; O -3.420 -3.955 -1.509; O 1.301 -1.067 0.363; O -1.949 1.772 -2.155; O 0.814 2.907 1.262; O -1.365 -2.514 -0.206; O 2.839 1.146 1.059; O -2.948 -0.858 -1.774; O 0.773 0.714 2.786; O -0.451 -1.192 -2.574; O -1.143 0.580 0.626; O 0.612 1.052 -1.273; C 3.185 3.368 5.583; C -1.815 -5.074 -4.337; C 1.760 4.981 0.594; C -2.501 -4.428 0.644; C 3.684 -0.939 0.318; C -4.153 0.981 -2.672; C -1.587 0.398 2.961; C 1.529 -0.021 -3.184; C 3.901 2.316 4.981; C 1.969 3.890 5.105; C -2.575 -3.929 -4.643; C -0.920 -5.193 -3.256; C 3.000 4.893 1.272; C -3.384 -4.648 -0.432; C 2.435 -1.581 0.099; C -3.141 1.961 -2.594; C 0.755 4.008 0.579; C -1.576 -3.369 0.729; C 3.842 0.345 0.836; C -4.020 -0.369 -2.318; C -0.296 0.603 3.496; C 0.615 -1.078 -3.302; C -1.968 0.370 1.614; C 1.516 0.975 -2.191; C 5.160 1.798 5.634; C 1.265 4.979 5.878; C -3.460 -3.932 -5.867; C -0.111 -6.458 -3.091; C 4.002 6.013 1.111; C -4.398 -5.765 -0.344; C 2.414 -2.992 -0.444; C -3.434 3.366 -3.063; C -0.479 4.187 -0.257; C -0.798 -3.162 2.006; C 5.200 0.902 1.150; C -5.142 -1.337 -2.554; C -0.122 0.724 4.985; C 0.844 -2.167 -4.310; C -3.395 0.092 1.242; C 2.590 2.028 -2.156; H 3.580 3.778 6.513; H -1.898 -5.925 -5.014; H 1.587 5.875 -0.006; H -2.586 -5.088 1.508; H 4.587 -1.505 0.089; H -5.113 1.290 -3.085; H -2.391 0.266 3.685; H 2.357 -0.004 -3.893; H 5.076 0.710 5.779; H 5.363 2.280 6.599; H 6.014 1.970 4.960; H 1.130 5.856 5.226; H 1.813 5.278 6.781; H 0.258 4.635 6.163; H -3.237 -3.049 -6.485; H -3.346 -4.841 -6.471; H -4.513 -3.844 -5.550; H -0.311 -6.886 -2.095; H -0.335 -7.207 -3.861; H 0.963 -6.215 -3.124; H 3.630 6.827 0.476; H 4.931 5.611 0.678; H 4.259 6.413 2.105; H -4.244 -6.459 -1.186; H -4.334 -6.321 0.601; H -5.412 -5.349 -0.453; H 3.269 -3.186 -1.108; H 1.466 -3.177 -0.970; H 2.475 -3.707 0.395; H -4.454 3.476 -3.454; H -3.288 4.067 -2.226; H -2.712 3.646 -3.846; H -0.558 3.370 -0.993; H -0.491 5.155 -0.776; H -1.368 4.108 0.391; H -1.255 -2.339 2.583; H -0.788 -4.063 2.633; H 0.225 -2.841 1.765; H 5.329 1.875 0.649; H 6.006 0.218 0.853; H 5.255 1.096 2.233; H -5.359 -1.889 -1.627; H -6.048 -0.834 -2.916; H -4.810 -2.087 -3.290; H -0.052 1.794 5.243; H 0.824 0.252 5.290; H -0.961 0.280 5.537; H 1.688 -1.940 -4.973; H 1.038 -3.111 -3.776; H -0.072 -2.323 -4.900; H -3.757 0.850 0.528; H -4.050 0.075 2.122; H -3.451 -0.882 0.727; H 2.974 2.135 -1.130; H 3.414 1.807 -2.847; H 2.143 2.999 -2.432"}, "CoC10H14O4 (the monomer)": {"search": "The learned potential OrbMol-v2 relaxed 24 shaken starts, with its groups turned and its ligands swung about the metal. DFT relaxed the shape that it has in the crystal's start, and the potential's lowest. They ended within 0.3 kJ/mol.", "net_unpaired_electrons": 3, "ligand_atoms_at_bonding_distance": "Co has 4 O", "dipole_D_in_r²SCAN": 0.01, "symmetry_within_0.3_Å": {"symmetry_number": 4}, "lowest_modes_cm-1": "34 35 35 71 71 77 79 122 140 140 142 161", "structure_Å": "Co 0.000 0.000 0.000; O -1.646 -0.041 0.979; O 1.071 -1.014 1.222; O -0.089 -0.693 -1.783; O 0.663 1.747 -0.417; C -0.725 -1.331 2.777; C 0.725 1.331 -2.777; C -1.758 -0.642 2.115; C 0.599 -1.486 2.325; C 0.253 0.006 -2.813; C 0.906 2.123 -1.627; C -3.128 -0.569 2.739; C 1.588 -2.259 3.160; C 0.117 -0.704 -4.135; C 1.423 3.532 -1.763; H -0.975 -1.790 3.734; H 0.975 1.790 -3.734; H -3.407 0.487 2.882; H -3.178 -1.092 3.701; H -3.866 -1.004 2.048; H 1.983 -3.100 2.570; H 1.145 -2.641 4.087; H 2.443 -1.609 3.405; H 0.732 -1.618 -4.123; H 0.418 -0.075 -4.981; H -0.928 -1.023 -4.271; H 0.692 4.231 -1.330; H 1.615 3.808 -2.807; H 2.352 3.636 -1.181"}}}, "doubts": ["Some of these results are doubtful; see the notes after them."], "notes_on_the_results": {"doubts": ["In the gas the longest Co–O is over 15% longer than in the crystal, so the molecule's own bonding changes as it leaves. Its mean bonds are still over the crystal's bonded pairs.", "The crystal has no vibrations. They're left out, along with its gas's.", "Free Co4(acac)8 has no vibrations. They weren't calculated with its spins parallel, for their cost."]}, "run_times": ["r²SCAN single point on a molecule, to choose its spin, in VASP, 23 runs (116 atoms): 485 to 3,893 s each on 32 vCPUs (AMD EPYC, Intel Xeon).", "rev-vdW-DF2 relaxation of a crystal and its cell in VASP (116 atoms): 7,936 s on 16 vCPUs (AMD EPYC).", "rev-vdW-DF2 force constants of a crystal by finite differences in VASP, 25 runs (232 atoms): 3,041 to 7,606 s each on 32 vCPUs (AMD EPYC, Intel Xeon).", "phonons and free energies from the force constants, in Phonopy (116 atoms): 4 s on 4 vCPUs (AMD EPYC).", "single points on a crystal, up to r²SCAN+rVV10, in VASP, 2 runs (116 atoms): 2,686 to 3,147 s each on 16 vCPUs (AMD EPYC, Intel Xeon).", "rev-vdW-DF2 single point on a molecule in its crystal's shape, in VASP (116 atoms): 3,666 s on 32 vCPUs (Intel Xeon).", "r²SCAN single point on a molecule, to choose its spin, in VASP, 3 runs (29 atoms): 133 to 696 s each on 16 vCPUs (AMD EPYC, Intel Xeon).", "a search of a molecule's shapes, with the learned potential OrbMol-v2, 5 runs (29 to 116 atoms): 50 to 699 s each on 8 vCPUs (AMD EPYC, Intel Xeon).", "rev-vdW-DF2 relaxation of a molecule in VASP, 4 runs (29 atoms): 704 to 1,905 s each on 16 vCPUs (AMD EPYC, Intel Xeon).", "single points on a molecule, up to r²SCAN+rVV10, in VASP, 2 runs (29 atoms): 748 to 2,861 s each on 16 vCPUs (AMD EPYC).", "rev-vdW-DF2 force constants of a molecule by finite differences in VASP (29 atoms): 3,506 s on 16 vCPUs (AMD EPYC).", "single points on a molecule, up to PBE0, in VASP (29 atoms): 1,874 s on 16 vCPUs (AMD EPYC).", "rev-vdW-DF2 relaxation of a molecule in VASP, 2 runs (116 atoms): 31,116 to 34,085 s each on 32 vCPUs (AMD EPYC).", "single points on a molecule, up to r²SCAN+rVV10, in VASP (116 atoms): 6,239 s on 32 vCPUs (AMD EPYC)."]}